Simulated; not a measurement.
{"formula": "Sr2ZnHfS5", "space_group": "Cmc2_1", "property": "Seebeck coefficient against doping and temperature", "of": {"carriers": "holes"}, "method": {"name": "Boltzmann equation at a constant relaxation time, on HSE06's bands with spin–orbit coupling, as our own script fitted them to its levels and r²SCAN's", "program": "The DFT code and BoltzTraP2 26.3.1", "known_error": "In our only tests with gaps over 1 eV in r²SCAN, on three oxides and TiCoSb, whose gaps reach 2.2 eV, it fell short of all 14 measured coefficients, typically by a third. Our checks add no k-points between the lines that a note describes, so a value can occasionally be off by several times what they show, above all where many bands cross near an edge, as in a supercell."}, "notes": ["Each mass is that of one parabolic band with as many holes and the same conductivity or Seebeck coefficient.", "The values without an axis are for grains of all orientations side by side.", "While one sign of carrier conducts, the coefficient depends on how the relaxation time changes with energy, and not on its length. The second set of values has scattering in proportion to the density of states, which in doped crystals missed measurements by more, nearly always falling short, and sometimes had the wrong sign.", "Doping only moves the Fermi level in the static crystal's bands, which is crude at 10²¹ per cm³. Phonon drag and polarons are left out, and whether the crystal can be so doped or so heated isn't calculated.", "The remaining notes are on the crystal's structure and ground state.", "The gap in r²SCAN is typically 20 to 30% too narrow, by our tests."], "values": {"net_doping_per_cm3": [1e+18, 1e+19, 1e+20, 1e+21], "seebeck_coefficient_microvolt_per_K": {"300 K": [487, 294, 141, 46], "600 K": [617, 420, 236, 94], "900 K": [689, 492, 299, 133]}, "seebeck_coefficient_with_scattering_by_density_of_states_microvolt_per_K": {"300 K": [410, 217, 63, -9], "600 K": [520, 323, 141, 17], "900 K": [591, 393, 202, 49]}, "seebeck_coefficient_by_axis_microvolt_per_K": {"a": {"300 K": [523, 330, 170, 58], "600 K": [652, 455, 266, 112], "900 K": [720, 522, 328, 156]}, "b": {"300 K": [499, 306, 142, 35], "600 K": [610, 412, 224, 71], "900 K": [669, 471, 276, 102]}, "c": {"300 K": [462, 269, 117, null], "600 K": [589, 393, 212, null], "900 K": [664, 466, 275, null]}}, "conductivity_over_relaxation_time_1e18_per_ohm_m_s": {"300 K": [0.032, 0.31, 2.7, 18], "600 K": [0.024, 0.24, 2.2, 15], "900 K": [0.018, 0.18, 1.7, 13]}, "conductivity_over_relaxation_time_by_axis_1e18_per_ohm_m_s": {"a": {"300 K": [0.026, 0.26, 2.8, 25], "600 K": [0.027, 0.27, 2.7, 23], "900 K": [0.024, 0.24, 2.3, 20]}, "b": {"300 K": [0.02, 0.2, 1.8, 10], "600 K": [0.015, 0.15, 1.4, 8.6], "900 K": [0.011, 0.11, 1.0, 7.0]}, "c": {"300 K": [0.049, 0.47, 3.4, 18], "600 K": [0.03, 0.29, 2.6, null], "900 K": [0.02, 0.2, 1.9, null]}}, "undoped_seebeck_coefficient_microvolt_per_K": {"900 K": -544}, "undoped_seebeck_coefficient_with_scattering_by_density_of_states_microvolt_per_K": {"900 K": -832}, "undoped_seebeck_coefficient_by_axis_microvolt_per_K": {"a": {"900 K": -801}, "b": {"900 K": 836}, "c": {"900 K": null}}, "undoped_conductivity_over_relaxation_time_1e18_per_ohm_m_s": {"900 K": 4.6e-05}, "undoped_conductivity_over_relaxation_time_by_axis_1e18_per_ohm_m_s": {"a": {"900 K": 9.7e-05}, "b": {"900 K": 9.3e-06}, "c": {"900 K": 3.3e-05}}, "undoped_carriers_of_each_sign_per_cm3": {"900 K": 690000000000000.0}, "fermi_level_below_the_valence_band_top_eV": {"300 K": [-0.08, -0.02, 0.07, 0.22], "600 K": [-0.23, -0.11, 0.02, 0.2], "900 K": [-0.42, -0.24, -0.06, 0.17]}, "conductivity_mass_in_electron_masses": {"300 K": [0.89, 0.91, 1.1, 1.6], "600 K": [1.2, 1.2, 1.3, 1.8], "900 K": [1.5, 1.6, 1.6, 2.1]}, "seebeck_mass_in_electron_masses": {"300 K": [0.95, 0.97, 1.2, 1.6], "600 K": [1.3, 1.3, 1.4, 1.7], "900 K": [1.5, 1.5, 1.6, 1.7]}, "highest_power_factor_over_relaxation_time_1e10_W_per_m_K2_s": {"300 K": 6.2, "600 K": 16, "900 K": 24}, "doping_at_that_power_factor_per_cm3": {"300 K": 3e+20, "600 K": 4e+20, "900 K": 7e+20}, "seebeck_coefficient_at_that_power_factor_microvolt_per_K": {"300 K": 96, "600 K": 144, "900 K": 160}, "with_a_coefficient_of_at_least_100_microvolt_per_K": {"highest_power_factor_over_relaxation_time_1e10_W_per_m_K2_s": {"300 K": 6.2}, "doping_at_that_power_factor_per_cm3": {"300 K": 3e+20}, "seebeck_coefficient_at_that_power_factor_microvolt_per_K": {"300 K": 101}}, "gap_of_these_bands_eV": 1.91}, "structure": {"cell": {"a": 3.875, "b": 17.241, "c": 12.283}, "sites": [["Sr", "4a", 0, 0.1078, 0], ["Sr", "4a", 0, 0.1255, 0.3705], ["Zn", "4a", 0, 0.4447, 0.237], ["Hf", "4a", 0, 0.2109, 0.6643], ["S", "4a", 0, 0.0612, 0.6338], ["S", "4a", 0, 0.2845, 0.0247], ["S", "4a", 0, 0.3037, 0.3048], ["S", "4a", 0, 0.3539, 0.6794], ["S", "4a", 0, 0.4999, 0.4023]], "relaxed_in": "r²SCAN", "starting_structure": "a calculated one from the Alexandria database"}, "ground_state": {"method": "r²SCAN", "program": "dft", "energy_above_hull_meV_per_atom": 24, "magnetic_order": "none"}, "notes_on_the_results": {"notes": ["The bands are r²SCAN's, corrected by a fit to HSE06's own levels at 36 k-points. Near the edges the fit misses a point that is left out of it by about 5 meV, on average.", "The bands have a gap of 1.91 eV, against a gap of 1.37 eV in r²SCAN with spin–orbit coupling.", "The sums count the calculated bands' states within 1.2 eV of the band edges, with BoltzTraP2's limit on the Fermi function's argument (fd._FD_XMAX) set to 60. For the second set, our script finds the mean squared velocity at each energy in bins of 0.005 meV, on up to eight randomly shifted k-meshes.", "BoltzTraP2 interpolated the bands from 270 k-points that symmetry leaves distinct, and misses further points near the edges by about 2 meV. The crystal's lattice planes lie up to 12.3 Å apart, so each k-point near a band edge was put on a line of 12 across the zone, at right angles to those planes. As a check, the sums were repeated with lines of half as many, and with a Fourier series that is smoother from one line to the next, each time with other random shifts. That changes the given tables of Seebeck coefficients and conductivities by 5% or less, with a coefficient's size taken as at least 86 μV/K and at most 500. Any that it changes by over 5%, or doesn't give, is null, as is an axis's coefficient wherever its conductivity is. So is any mass or power factor that rests on one, or itself changes by over 10%, or whose best doping isn't settled.", "The undoped values hang on the gap, and the coefficient above all on the assumption that electrons and holes have the same relaxation time. At 900 K they hold only for a perfect crystal, since a real one's defects can outnumber so few carriers. At 300 and 600 K so few carriers cross the gap that they aren't given.", "The highest power factor is sought among the dopings of 10¹⁷ to 10²¹ per cm³ that give the coefficient the carriers' own sign, and leave the Fermi level within 0.5 eV of the gap. At 300 K its coefficient is under 100 μV/K in size, so the carriers' own conduction of heat would leave a poor thermoelectric."]}, "run_times": {"this_property": ["r²SCAN+SOC single point with band energies, 6 runs (18 atoms, 24 k-points): from 26 s (bands at 9 k-points) to 3.0 min (bands at 77 k-points) on 16 vCPUs (Intel Xeon), summing to 7.9 min.", "Gaussian-process model of a hybrid's correction to the bands, 3 runs: 1 to 2 s each on 4 vCPUs (AMD EPYC), summing to 4 s.", "HSE06+SOC single point with band energies, 3 runs (18 atoms, 10 k-points, light settings): from 5.0 min (bands at 9 k-points) to 6.0 min (bands at 12 k-points) on 32 vCPUs (Intel Xeon), summing to 16 min.", "r²SCAN+SOC single point with band energies, 2 runs (18 atoms, 24 k-points, bands at 57 k-points): 1.7 to 3.3 min each on 16 vCPUs (Intel Xeon).", "BoltzTraP2, band interpolation and Boltzmann transport, 3 runs (18 atoms, 24 bands): from 16 s (222 irreducible k-points) to 22 s (270 irreducible k-points) on 4 vCPUs (AMD EPYC), summing to 58 s.", "Together these used 12 vCPU-hours."]}}